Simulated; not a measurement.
{"material": "Fm-3m HfN(100) on Fm-3m TaN(100)", "family": "joints between two conductors", "design": {"substrate": "TaN Fm-3m", "film": "HfN", "fit": 1}, "method": "One abrupt interface between two stoichiometric slabs in vacuum, at 0 K, with the film strained to the substrate. Indices are on the axes of each space group's standard setting. Each crystal was relaxed beforehand in r²SCAN+rVV10 in VASP. The learned potential PET-MAD ranked its faces and endings, and with D3 chose the arrangement, and but for magnetic metals and some other magnets set the film's thinning and inner displacements and each slab's far face, which DFT holds as they are. r²SCAN+rVV10 in our DFT code (PAW, 480 eV, dipole correction) relaxed up to 6 Å on each side of the interface, and the same atoms of each slab alone, for up to three pairs of endings. The values are those of the pair with the highest work of separation less the cost of its two cuts, which is the potential's less what the bare slabs gain in DFT.", "check_against_measurements": {"summary": "The works were compared with published values for 30 pairs. The 6 pairs of solid elements, whose values rest on estimated surface energies, were 0.27 J/m² off (root mean square), but the 24 of a metal on a carbide, nitride or boride, mostly measured as liquid drops and then raised by 28% (the median by which the solid metals' calculated surface energies exceed their liquids' measured surface tensions), were 1.3 J/m² too high on average, and their differences hardly beat predicting none (1.15 against 1.26 J/m²). The work functions of 41 faces, nearly all of elements, were 0.31 eV off, and 0.11 eV too low on average. Works between other compounds, and the distance, are unchecked. About a fifth of the library was added after this comparison: most of its magnets, ordered alloys and semimetals, every crystal of over 24 atoms, and those with Pr, Nd or a noble gas.", "properties": {"work of separation": {"bar": "missed, with an error in a change of 1.18 J/m², against a bar of 0.45 and 1.44 for predicting no change", "least_change_taken_as_resolved": "1.45 J/m²"}, "contact potential": {"bar": "missed, with an error in a change of 0.41 eV, against a bar of 0.30 and 0.82 for predicting no change", "least_change_taken_as_resolved": "0.45 eV"}}}, "warnings": ["Nothing tests how far the two crystals would react in time, or whether this interface could be grown. Other faces, endings or oxygen contents can give very different values."], "caution": "Some of these results are doubtful; see the notes after them.", "substrate": {"formula": "TaN", "space_group": "Fm-3m", "lattice_lengths_A": [4.389, 4.389, 4.389], "face": "(100)", "cells_in_the_ending": 1, "outer_planes_before_relaxing": "TaN, TaN at 2.2 Å", "on_the_relaxed_bare_face": "each element's outermost atom lies at a depth of 0.0 Å for N and 0.4 Å for Ta", "bare_work_function_eV": 3.11}, "film": {"formula": "HfN", "space_group": "Fm-3m", "lattice_lengths_A": [4.514, 4.514, 4.514], "face": "(100)", "cells_in_the_ending": 1, "outer_planes_before_relaxing": "HfN, HfN at 2.3 Å", "on_the_relaxed_bare_face": "each element's outermost atom lies at a depth of 0.0 Å for N and 0.2 Å for Hf", "note": "The lattice lengths are the unstrained crystal's, and the bare levels the strained film's.", "bare_work_function_eV": 2.21}, "fit": "1 cell of HfN(100) on 1 of TaN(100), with [01-1] along [011], in 9.6 Å² and 24 atoms; the film is strained by −2.8% and −2.8% in the plane and +1.0% along its normal", "values": {"work_of_separation_J_per_m2": 3.57, "shortest_distance_across_A": 2.16, "contact_potential_eV": -0.9}, "standard_errors": {}, "definitions": {"work_of_separation_J_per_m2": "The energy to part the interface into two relaxed slabs, with the film still strained.", "shortest_distance_across_A": "The shortest distance between an atom of the substrate and one of the film.", "contact_potential_eV": "The film's work function less the substrate's, on the bare faces that join."}, "search": ["the learned potential PET-MAD, with D3's dispersion, relaxed 32 placings, and has a work of separation of 3.13 J/m² for this one", "TaN ends, before relaxing and in one cell of its face, in TaN, TaN at 2.2 Å", "HfN ends, before relaxing and in one cell of its face, in HfN, HfN at 2.3 Å"], "other_endings": [], "bonding": "shortest distance across 2.16 Å (Hf–N, the film's atom first); contacts within 1.17 times their covalent radii and 0.7 Å of both atoms' shortest: Hf–N 10.4 per nm² at 2.16 Å, N–Ta 10.4 per nm² at 2.34 Å", "structure": {"cell_A": [[3.103, 0.0, 0.0], [0.0, 3.103, 0.0], [0.0, 0.0, 38.4]], "symbols": "Ta N Ta N Ta N Ta N Ta N Ta N Hf N Hf N Hf N Hf N Hf N Hf N", "substrate_atoms": 12, "positions_from_the_learned_potential_A": [[1.27, 1.45, 6.99], [2.83, 3.0, 6.63], [2.87, 3.02, 8.92], [1.31, 1.48, 9.17], [1.26, 1.46, 11.38], [2.8, 3.01, 11.17], [2.93, 3.06, 13.37], [1.38, 1.51, 13.67], [1.36, 1.5, 15.9], [2.91, 3.06, 15.59], [2.94, 3.08, 17.87], [1.39, 1.53, 18.11], [2.95, 3.09, 31.54], [1.39, 1.54, 31.77], [1.39, 1.53, 29.36], [2.94, 3.09, 29.37], [2.94, 3.09, 27.08], [1.39, 1.54, 27.08], [1.39, 1.53, 24.8], [2.94, 3.08, 24.81], [2.94, 3.08, 22.53], [1.39, 1.53, 22.55], [1.39, 1.53, 20.3], [2.94, 3.08, 20.16]], "relaxed_positions_A": [[1.27, 1.45, 6.99], [2.83, 3.0, 6.63], [2.87, 3.02, 8.92], [1.31, 1.48, 9.17], [1.26, 1.46, 11.38], [2.8, 3.01, 11.17], [3.14, 3.2, 13.34], [1.57, 1.64, 13.66], [1.47, 1.59, 15.86], [3.03, 3.15, 15.6], [3.19, 3.22, 17.86], [1.64, 1.67, 18.06], [3.16, 3.21, 31.5], [1.61, 1.66, 31.74], [1.61, 1.65, 29.32], [3.16, 3.21, 29.33], [3.16, 3.21, 27.05], [1.61, 1.66, 27.05], [1.61, 1.66, 24.72], [3.16, 3.21, 24.84], [3.17, 3.21, 22.56], [1.62, 1.66, 22.44], [1.61, 1.66, 20.22], [3.17, 3.21, 20.2]], "largest_force_eV_per_A": 0.044}, "notes_on_the_results": {"warnings": ["In the joined cell, through much of the slab of TaN, some distances between neighbours have changed by about 0.3 Å beyond any strain, so it may no longer have the structure that is named."]}, "run_times": ["structure search with the learned potential PET-MAD and D3 (24 atoms): 68 s on 16 vCPUs (Intel Xeon).", "r²SCAN+rVV10 relaxation of a slab in our DFT code, 3 runs (12 to 24 atoms): 24 to 75 s each on 16 vCPUs (AMD EPYC).", "r²SCAN+rVV10 single point of a slab in our DFT code, 3 runs (12 to 24 atoms): 6 to 24 s each on 16 vCPUs (AMD EPYC)."]}